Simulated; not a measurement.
{"material": "amorphous SiO₂/largely crystalline HfO₂ with an oxide layer of 50% V and 50% Zr", "family": "dipole layers between amorphous silica and largely crystalline hafnia", "design": {"dopant": "V", "codopant": "Zr", "share": 50}, "added_cations_1e14_per_cm2": {"V": 3.63, "Zr": 3.63}, "method": "Learned potentials made this structure. NEP89 quenched the two films, and PET-MAD relaxed them, and then, with every mass set to 25 u, melted the middle of the stack at 5000 K, held it at 3200 K for 4.5 ps, cooled it to 1400 K in 9 ps and then to 100 K, and relaxed it. r²SCAN at 500 eV (PAW, Γ point, dipole correction) then relaxed it for up to 12 steps, towards 0.12 eV/Å. Atoms tagged 0 stayed where the potentials put them, and those tagged 2 moved as one body. The undoped stacks' and crystalline oxides' values were calculated beforehand in the DFT code, with the same PAW files. A threshold shift is the vacuum step of a blank, which is the same stack with a layer of HfO₂, less this stack's.", "check_against_measurements": "This method missed its check: for six elements, differences between mean shifts were 0.32 V off, where 0.25 was allowed and predicting no change gives 0.44. That supports a large change's direction, and not its size. The other quantities are unchecked. No measured shift was compared for V. No measured shift was compared for Zr.", "limits": "There is no silicon channel, gate metal or fixed charge, and the layer was put at the interface by hand. The potentials have no explicit long-range electrostatics. PET-MAD's energies favour large dipoles more than r²SCAN's do, so it probably exaggerates differences between layers. The slab's free faces can set its gap. The melt's height is fixed by an assumed volume for each oxide, which the added thickness mostly repeats.", "note": "This is one small glass. Its step scatters from glass to glass by 0.6 to 1.2 V, depending on the layer, so only the mean of many is a prediction. A state's shares are as the DFT code divides it among the atoms, and another division would give other shares.", "zero_of_the_shifts": "The blank only adds HfO₂ to HfO₂, which should shift nothing, yet its vacuum step lies 0.26 ± 0.05 V from that of the stack with no layer, for an unknown cause. So the zero of these shifts is unsure by about that much, and those from the blank were mostly more negative than the measured ones. This layer's mean shift is negative from the blank and positive from the stack with no layer, so the calculation doesn't show which way it moves a threshold.", "threshold_shift_of_all_cells_V": {"mean": -0.211, "standard_error": 0.069, "cells": 127, "mean_from_the_stack_with_no_layer": 0.052}, "r2SCAN": {"vacuum_step_hafnia_less_silica_eV": -0.422, "slab_gap_eV": 1.713, "highest_filled_state_shares": {"O": 0.96, "Si": 0.0, "Hf": 0.04, "V": 0.0, "Zr": 0.0}, "lowest_empty_state_shares": {"O": 0.28, "Si": 0.01, "Hf": 0.0, "V": 0.7, "Zr": 0.0}, "threshold_shift_V": -0.68, "largest_force_left_eV_per_angstrom": 0.341, "dopants": {"V": {"effective_coordination_number": 4.0, "oxygen_bond_angstrom": 1.722, "share_of_its_oxygens_on_Si": 0.38, "share_of_its_oxygens_on_Hf": 0.5}, "Zr": {"effective_coordination_number": 5.47, "oxygen_bond_angstrom": 2.087, "share_of_its_oxygens_on_Si": 0.05, "share_of_its_oxygens_on_Hf": 0.84}}, "Si_O_Si_bridges": 44, "oxygens_on_one_Si": 8, "O_O_bonds": 0}, "structure_from_the_learned_potentials": {"cell_angstrom": [10.5, 10.5, 30.0], "elements": "O Si O Si O O Si Si O Si O Si O O O O Si O O O O Si Si O O O Si O O O O O Si O O O O Si O O O O Si O O Si Si Si O O O Si O O Si O O O O O O Si Si O O O O O Si Si Si Si O O O O O Hf O Hf O Hf O O O O Hf O O O Hf O O O Hf Hf O O O O O Hf O O O Hf O O O O O Hf Hf Hf Hf Hf Hf O O Hf O O O O Hf Hf O Hf O O Hf O Hf O O O O Hf Hf Hf O O O O V O O O O Zr O O O V O O O O O O O O O Zr Zr V V Zr O O", "tags": "11000111100000111010100001100110101010001001010000001100100111111111110012121112111122121221121111122122122212211212212221221212222211112212121111111111111111111111111111", "positions_angstrom": [[0.153, 8.803, 13.289], [7.335, 3.578, 11.064], [5.775, 4.204, 5.689], [0.482, 7.724, 6.332], [7.397, 4.171, 7.699], [9.562, 0.438, 12.329], [5.541, 9.568, 10.984], [1.605, 8.725, 12.622], [8.062, 8.905, 13.457], [7.151, 4.893, 6.252], [1.87, 5.605, 8.568], [2.647, 4.184, 8.578], [4.549, 8.046, 6.59], [10.038, 4.964, 7.564], [6.844, 2.706, 9.788], [5.058, 5.402, 10.857], [5.006, 6.76, 10.022], [0.224, 9.252, 5.788], [8.017, 7.626, 9.724], [6.677, 8.81, 7.703], [5.741, 10.303, 12.406], [1.114, 0.074, 6.241], [10.056, 5.0, 5.933], [2.691, 8.866, 8.493], [0.391, 0.531, 7.609], [0.629, 2.558, 11.617], [1.974, 3.442, 11.595], [0.072, 7.45, 7.908], [1.223, 1.496, 5.459], [10.146, 5.962, 10.039], [9.428, 0.125, 14.931], [8.544, 4.627, 5.428], [2.902, 8.711, 10.05], [0.797, 4.043, 5.452], [3.028, 2.421, 12.369], [3.434, 2.932, 5.744], [6.748, 10.094, 10.021], [5.918, 7.465, 7.221], [4.088, 4.281, 7.843], [10.306, 6.548, 5.45], [2.399, 7.366, 12.977], [8.363, 1.619, 7.794], [0.286, 5.98, 8.588], [7.746, 5.056, 10.511], [2.669, 10.062, 6.294], [5.411, 5.181, 12.427], [9.507, 0.617, 8.416], [7.537, 9.067, 9.049], [5.611, 6.534, 8.514], [2.092, 7.518, 6.28], [8.942, 9.605, 8.521], [4.738, 3.371, 6.646], [8.575, 2.787, 11.708], [9.8, 1.227, 9.875], [7.131, 2.637, 8.183], [1.788, 3.089, 7.706], [6.344, 6.411, 12.961], [5.706, 2.26, 7.417], [6.842, 6.506, 6.284], [4.104, 5.263, 13.355], [5.742, 7.956, 10.879], [9.756, 1.733, 11.39], [2.55, 5.804, 13.498], [3.463, 7.202, 10.148], [2.618, 3.681, 10.131], [1.596, 8.864, 10.987], [2.384, 10.115, 13.097], [4.017, 9.825, 10.505], [9.433, 9.869, 13.549], [8.662, 6.379, 10.521], [1.808, 2.898, 6.068], [3.081, 8.616, 6.928], [2.065, 0.155, 20.87], [2.168, 8.937, 24.568], [8.974, 2.603, 20.226], [5.668, 8.935, 24.564], [9.271, 7.867, 20.779], [0.569, 6.676, 20.343], [5.813, 9.511, 17.264], [3.919, 2.538, 24.13], [5.831, 2.642, 20.659], [3.777, 1.313, 20.442], [0.221, 0.051, 18.97], [8.406, 6.349, 14.645], [3.921, 4.007, 22.739], [7.42, 4.006, 22.748], [8.873, 3.268, 18.248], [2.177, 6.494, 24.512], [2.0, 0.447, 17.195], [0.418, 4.01, 22.751], [7.418, 2.533, 24.134], [2.17, 5.365, 20.905], [5.558, 0.175, 20.915], [9.168, 6.493, 24.519], [3.98, 6.705, 20.387], [2.292, 3.982, 19.028], [7.4, 9.985, 19.428], [6.778, 4.123, 18.634], [5.779, 5.267, 20.852], [2.172, 3.686, 24.56], [7.422, 1.281, 22.548], [9.226, 9.162, 19.245], [3.927, 6.535, 22.554], [0.411, 1.284, 22.553], [2.091, 5.785, 15.02], [5.671, 5.124, 23.036], [0.416, 9.256, 22.754], [7.421, 6.534, 22.557], [5.766, 7.801, 20.731], [3.917, 9.255, 22.747], [9.166, 3.684, 24.568], [8.312, 6.85, 16.819], [1.079, 2.053, 16.705], [3.92, 7.786, 24.141], [5.568, 9.256, 19.318], [0.418, 7.789, 24.147], [9.168, 5.125, 23.044], [4.029, 5.139, 19.071], [5.67, 1.241, 24.5], [7.419, 7.786, 24.144], [3.917, 1.28, 22.548], [0.364, 7.994, 18.682], [7.421, 9.253, 22.75], [5.67, 6.491, 24.514], [8.171, 0.472, 16.518], [0.417, 2.537, 24.138], [7.805, 7.385, 18.71], [5.669, 10.369, 23.031], [0.42, 6.536, 22.562], [9.166, 8.937, 24.572], [2.167, 10.373, 23.037], [5.666, 3.683, 24.561], [7.631, 6.576, 20.509], [4.53, 7.626, 18.578], [4.096, 2.742, 18.961], [0.424, 2.788, 18.645], [2.167, 1.245, 24.505], [9.167, 10.373, 23.038], [7.453, 1.259, 20.388], [2.172, 5.126, 23.038], [9.194, 0.146, 20.948], [9.165, 1.242, 24.511], [9.215, 5.363, 20.811], [2.334, 7.875, 20.236], [2.693, 1.255, 13.616], [1.522, 1.85, 14.597], [8.876, 5.046, 17.361], [6.724, 0.494, 15.03], [1.062, 5.584, 18.61], [1.29, 6.539, 16.766], [10.182, 7.228, 16.131], [9.506, 2.108, 16.618], [6.266, 3.795, 12.303], [7.873, 7.139, 13.357], [2.179, 3.629, 17.023], [4.174, 1.14, 14.49], [1.764, 4.8, 12.453], [6.364, 6.866, 16.23], [3.825, 10.284, 19.088], [2.12, 2.632, 20.554], [7.6, 1.643, 18.183], [2.566, 8.102, 16.952], [4.848, 8.982, 14.65], [1.98, 9.43, 18.581], [4.836, 7.994, 16.617], [5.438, 10.429, 14.142], [5.432, 3.936, 19.566], [0.357, 1.505, 20.418], [8.954, 6.732, 12.078], [8.712, 9.256, 17.201]]}, "structure_after_r2SCAN": {"cell_angstrom": [10.5, 10.5, 30.0], "elements": "O Si O Si O O Si Si O Si O Si O O O O Si O O O O Si Si O O O Si O O O O O Si O O O O Si O O O O Si O O Si Si Si O O O Si O O Si O O O O O O Si Si O O O O O Si Si Si Si O O O O O Hf O Hf O Hf O O O O Hf O O O Hf O O O Hf Hf O O O O O Hf O O O Hf O O O O O Hf Hf Hf Hf Hf Hf O O Hf O O O O Hf Hf O Hf O O Hf O Hf O O O O Hf Hf Hf O O O O V O O O O Zr O O O V O O O O O O O O O Zr Zr V V Zr O O", "tags": "11000111100000111010100001100110101010001001010000001100100111111111110012121112111122121221121111122122122212211212212221221212222211112212121111111111111111111111111111", "positions_angstrom": [[0.34, 8.755, 13.325], [7.434, 3.52, 11.077], [5.775, 4.204, 5.689], [0.482, 7.724, 6.332], [7.397, 4.171, 7.699], [9.633, 0.317, 12.294], [5.625, 9.543, 11.046], [1.794, 8.626, 12.679], [8.267, 8.792, 13.662], [7.151, 4.893, 6.252], [1.87, 5.605, 8.568], [2.647, 4.184, 8.578], [4.549, 8.046, 6.59], [10.038, 4.964, 7.564], [6.894, 2.696, 9.787], [5.21, 5.419, 10.921], [5.094, 6.752, 10.061], [0.224, 9.252, 5.788], [8.006, 7.583, 9.656], [6.677, 8.81, 7.703], [5.934, 10.25, 12.451], [1.114, 0.074, 6.241], [10.056, 5.0, 5.933], [2.691, 8.866, 8.493], [0.391, 0.531, 7.609], [0.714, 2.469, 11.639], [2.082, 3.319, 11.621], [0.072, 7.45, 7.908], [1.223, 1.496, 5.459], [10.166, 5.97, 10.04], [9.651, 0.117, 14.91], [8.544, 4.627, 5.428], [2.983, 8.689, 10.048], [0.797, 4.043, 5.452], [3.121, 2.254, 12.354], [3.434, 2.932, 5.744], [6.774, 10.087, 10.024], [5.918, 7.465, 7.221], [4.088, 4.281, 7.843], [10.306, 6.548, 5.45], [2.518, 7.226, 13.029], [8.363, 1.619, 7.794], [0.286, 5.98, 8.588], [7.842, 5.015, 10.562], [2.669, 10.062, 6.294], [5.595, 5.13, 12.477], [9.507, 0.617, 8.416], [7.537, 9.067, 9.049], [5.611, 6.534, 8.514], [2.092, 7.518, 6.28], [8.942, 9.605, 8.521], [4.738, 3.371, 6.646], [8.661, 2.706, 11.71], [9.846, 1.203, 9.867], [7.131, 2.637, 8.183], [1.788, 3.089, 7.706], [6.606, 6.246, 13.122], [5.706, 2.26, 7.417], [6.842, 6.506, 6.284], [4.289, 5.196, 13.388], [5.822, 7.926, 10.957], [9.841, 1.649, 11.405], [2.728, 5.67, 13.547], [3.549, 7.18, 10.127], [2.646, 3.65, 10.128], [1.724, 8.802, 11.049], [2.675, 9.939, 13.184], [4.113, 9.783, 10.516], [9.611, 9.802, 13.576], [8.678, 6.388, 10.506], [1.808, 2.898, 6.068], [3.081, 8.616, 6.928], [3.137, -0.061, 20.886], [3.221, 8.698, 24.598], [9.966, 2.355, 20.32], [6.721, 8.695, 24.594], [10.294, 7.645, 20.73], [1.613, 6.423, 20.372], [6.958, 9.356, 17.272], [4.972, 2.298, 24.16], [6.848, 2.449, 20.74], [4.84, 1.128, 20.474], [1.359, -0.03, 18.943], [9.052, 6.147, 14.524], [4.974, 3.768, 22.769], [8.474, 3.766, 22.778], [9.794, 3.014, 18.337], [3.23, 6.254, 24.543], [3.03, -0.036, 17.062], [1.471, 3.77, 22.782], [8.471, 2.293, 24.165], [3.201, 5.151, 20.93], [6.585, -0.056, 20.947], [10.221, 6.254, 24.55], [4.998, 6.467, 20.416], [3.336, 3.708, 18.931], [8.464, 9.699, 19.552], [7.841, 4.063, 18.74], [6.747, 5.044, 20.911], [3.225, 3.446, 24.59], [8.476, 1.041, 22.579], [10.34, 9.046, 19.227], [4.98, 6.296, 22.584], [1.464, 1.044, 22.584], [2.362, 5.592, 15.093], [6.724, 4.885, 23.066], [1.469, 9.016, 22.784], [8.474, 6.294, 22.588], [6.825, 7.557, 20.714], [4.97, 9.016, 22.778], [10.22, 3.445, 24.598], [9.052, 6.346, 16.766], [1.894, 1.539, 16.958], [4.973, 7.547, 24.171], [6.625, 9.052, 19.36], [1.471, 7.549, 24.178], [10.222, 4.886, 23.074], [5.061, 4.931, 19.072], [6.723, 1.002, 24.53], [8.472, 7.546, 24.174], [4.97, 1.041, 22.578], [1.425, 7.815, 18.694], [8.474, 9.013, 22.78], [6.723, 6.252, 24.544], [8.707, 0.281, 16.702], [1.47, 2.298, 24.168], [8.806, 7.08, 18.606], [6.722, 10.13, 23.061], [1.474, 6.296, 22.592], [10.22, 8.697, 24.602], [3.22, 10.133, 23.067], [6.719, 3.444, 24.591], [8.706, 6.4, 20.503], [5.475, 7.519, 18.608], [5.189, 2.546, 18.982], [1.36, 2.637, 18.742], [3.22, 1.006, 24.535], [10.22, 10.133, 23.068], [8.464, 1.014, 20.47], [3.225, 4.886, 23.068], [10.299, -0.086, 20.955], [10.218, 1.003, 24.541], [10.269, 5.14, 20.802], [3.356, 7.647, 20.293], [2.985, 1.098, 13.665], [1.893, 1.589, 14.777], [9.874, 4.654, 17.213], [7.073, 0.562, 15.091], [2.101, 5.361, 18.578], [1.961, 6.506, 16.873], [10.748, 7.168, 16.297], [10.306, 1.742, 16.852], [6.365, 3.707, 12.302], [8.133, 7.021, 13.513], [3.186, 2.995, 17.075], [4.506, 1.124, 14.462], [1.933, 4.657, 12.522], [7.087, 6.666, 16.113], [4.908, 10.145, 19.067], [3.179, 2.422, 20.511], [8.337, 1.499, 18.389], [3.521, 7.782, 16.966], [5.343, 8.994, 14.849], [3.084, 9.229, 18.655], [5.708, 7.902, 16.645], [5.83, 10.444, 14.23], [6.472, 3.744, 19.633], [1.388, 1.344, 20.488], [8.968, 6.88, 12.016], [9.817, 9.427, 17.348]]}, "run_times": ["melt and quench of 2 cells with the learned potential PET-MAD, 64 runs (170 atoms): 2,926 to 6,431 s each on 4 vCPUs (AMD EPYC, Intel Xeon).", "r²SCAN relaxation, 128 runs (170 atoms): 110 to 1,240 s each on 16 vCPUs (AMD EPYC, Intel Xeon).", "HSE06 single point, 3 runs (170 atoms): 637 to 2,384 s each on 16 vCPUs (AMD EPYC, Intel Xeon)."]}